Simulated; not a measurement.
{"formula": "Tl3LaNp2S6", "space_group": "C2/m", "property": "relaxed structure and formation energy", "method": {"name": "r²SCAN+rVV10", "program": "dft", "known_error": "On compounds of Pa to Cm in our tests, with or without rVV10, it missed over 50 measured formation enthalpies by 0.07 to 0.08 eV per atom and 147 volumes by 2.2% on average. Its competing phases and elements may have used any of our builds."}, "notes": ["A learned potential took the relaxation's first steps, and DFT finished it. No distortion of lower symmetry was looked for, except any that an order of spins or orbitals brings, so the crystal may be unstable against one.", "The values with spin–orbit coupling rest on a further run, with no atom moved and the spins started along c. All the others leave it out. With Pa to Cm we haven't tested the coupling's effect on the formation energy against measurement, and it can differ much between functionals and between programs.", "In our tests the cohesive energies of Th to Cm missed by up to 1 eV per atom.", "Without spin–orbit coupling, which lowers free atoms of Tl, Pb, Bi and Po, the cohesive energy is too high.", "A label such as Tl1 counts that element's sites, in the structure's order.", "Our list of phases has no other structure of this formula, so none was compared.", "A partly filled 5f shell has several states in r²SCAN, and a calculation can end in one that is up to 0.1 eV per atom above the lowest, with another gap and another ranking of the magnetic orders.", "The moments on neptunium are the spins alone, without the orbital moment, which opposes the spin and is usually as large or larger. The real moments on neptunium, and their order, may be quite different, or they may vanish.", "Neptunium has no stable isotope, so this crystal is radioactive.", "With spin–orbit coupling a gap in r²SCAN+rVV10 is usually too narrow, so it needn't be nearer the real one than the gap without.", "r²SCAN+rVV10 can choose the wrong magnetic order, or give one to a crystal that really has none."], "values": {"formation_energy_eV_per_atom": -1.574, "energy_above_hull_meV_per_atom": 13, "cohesive_energy_eV_per_atom": 4.87, "band_gap_eV": 1.36, "gap_is_direct": false, "least_direct_gap_eV": 1.42, "density_g_per_cm3": 7.1, "volume_Å3_per_atom": 27.65, "magnetic_order": "antiferromagnetic", "kind_of_order_is_decided_in_this_method": true, "net_moment_μB_per_formula_unit": 0.0, "formation_energy_with_spin_orbit_eV_per_atom": -1.505, "band_gap_with_spin_orbit_eV": 1.12, "dimensions_of_bonding": 3, "is_polar": false, "nearest_neighbours_Å": {"Np–S": 2.81, "La–S": 2.88, "Tl–S": 3.2}, "neighbours": {"Tl1": "6 S (2 at 3.21 and 4 at 3.26 Å) [TlS₆ octahedron, angles 79 to 101°]", "Tl2": "6 S (2 at 3.20 and 4 at 3.26 Å) [TlS₆ octahedron, angles 79 to 101°]", "La": "6 S (2 at 2.88 and 4 at 2.89 Å) [LaS₆ octahedron, angles 85 to 95°]", "Np": "6 S (2 at 2.81 and 4 at 2.82 Å) [NpS₆ octahedron, angles 84 to 94°]", "S1": "2 Np at 2.81 Å, 1 La at 2.88 Å and 3 Tl (1 at 3.21 and 2 at 3.26 Å)", "S2": "2 Np at 2.82 Å, 1 La at 2.89 Å and 3 Tl (1 at 3.20 and 2 at 3.26 Å)"}, "lowest_mixture_of_other_formulas": [{"formula": "Tl4NpS4", "space_group": "C2/m", "share_of_atoms": 0.375, "formation_energy_eV_per_atom": -0.96, "structure_is_from": "Alexandria"}, {"formula": "La2NpS5", "space_group": "Pnma", "share_of_atoms": 0.333, "formation_energy_eV_per_atom": -2.344, "structure_is_by_analogy": true}, {"formula": "Np2S3", "space_group": "Pnma", "share_of_atoms": 0.208, "formation_energy_eV_per_atom": -2.137, "structure_is_from": "the Materials Project"}, {"formula": "Tl", "share_of_atoms": 0.083}], "energy_above_that_mixture_meV_per_atom": 13}, "structure": {"cell": {"a": 7.211, "b": 12.481, "c": 7.755, "beta": 108.03}, "sites": [["Tl", "2a", 0, 0, 0], ["Tl", "4g", 0, 0.3341, 0], ["La", "2d", 0, 0.5, 0.5], ["Np", "4h", 0, 0.1667, 0.5], ["S", "4i", 0.2268, 0, 0.7032], ["S", "8j", 0.2391, 0.3294, 0.7054]], "relaxed_in": "r²SCAN+rVV10", "before_relaxation": {"source": "a calculated one from the Alexandria database", "space_group": "C2/m", "cell": {"a": 7.169, "b": 12.407, "c": 7.854, "beta": 107.67}, "sites": [["Tl", "2a", 0, 0, 0], ["Tl", "4g", 0, 0.3339, 0], ["La", "2d", 0, 0.5, 0.5], ["Np", "4h", 0, 0.1668, 0.5], ["S", "4i", 0.2175, 0, 0.6956], ["S", "8j", 0.2401, 0.3261, 0.6984]]}}, "notes_on_the_results": {"notes": ["The hull is built from a list of measured and predicted phases of these elements, in the same method. Most of those were relaxed by a learned potential and then loosely by DFT, which in a few left the potential's cell as it was. Where a further search of such a phase's structure and magnetic order ended lower and lowers the hull, that result counts.", "Through its 6 S, each Tl shares edges with 6 Tl, 2 La and 4 Np, and corners with 2 La and 4 Np. Through its 6 S, La shares edges with 6 Tl and 6 Np, and corners with 6 Tl. Through its 6 S, Np shares edges with 6 Tl, 3 La and 3 Np, and corners with 6 Tl.", "The formation energy is relative to hcp Tl, double hcp La, α-Np and orthorhombic S₈.", "Its gap is called direct or indirect in the zone of the magnetic cell, which is twice as large as the crystal's primitive cell and folds its bands. r²SCAN puts the filled 5f levels of neptunium too high and the empty ones too low, so the real gap may be much wider than r²SCAN's."]}, "run_times": {"relaxation_and_ground_state": ["The learned potential PET-OMat, first guess at the structure, which DFT may not use (12 atoms): 7 s on 4 vCPUs (Intel Xeon).", "r²SCAN+rVV10 single point, 7 runs (12 atoms, spin-polarised): from 34 s (24 k-points, light settings) to 92 s (3×3×3 k-mesh, light settings) on 4 vCPUs, summing to 6.3 min.", "r²SCAN+rVV10 single point, 11 runs (24 atoms, spin-polarised): from 22 s (12 k-points, light settings) to 14 min (60 k-points) on 16 vCPUs (Intel Xeon), summing to 26 min.", "r²SCAN+rVV10 relaxation, 4 runs (spin-polarised): from 89 s (12 atoms, 5×5×5 k-mesh, 2 steps) to 11 min (24 atoms, 72 k-points, 4 steps) on 16 vCPUs (Intel Xeon), summing to 17 min.", "r²SCAN+rVV10 relaxation (24 atoms, 60 k-points, spin-polarised, 4 steps): 16 min on 32 vCPUs (Intel Xeon).", "r²SCAN+rVV10 single point with band energies, 4 runs (24 atoms, spin-polarised): from 3.0 min (12 k-points, bands at 12 k-points) to 16 min (72 k-points, bands at 101 k-points) on 16 vCPUs (Intel Xeon), summing to 41 min.", "r²SCAN+rVV10+SOC single point with band energies, 2 runs (24 atoms, 12 k-points): 31 min (bands at 12 k-points) and 3.5 h (with a search for the band edges over many further k-points) on 16 vCPUs (Intel Xeon).", "Together these used 96 vCPU-hours."]}}